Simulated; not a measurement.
{"material": "GaN with Zn on 16.7% of the cation sites and Zr on 16.7% of the cation sites, as a (0001) film at +2% biaxial strain", "series": ["GaN with 8 X on cation sites and 8 Zr on cation sites, in a cell of 48 formula units, as a film at +2% strain: the element X changes", "GaN with 8 Zn on cation sites and 8 X on cation sites, in a cell of 48 formula units, as a film at +2% strain: the element X changes", "GaN with n Zn on cation sites and n Zr on cation sites, in a cell of 48 formula units, as a film at +2% strain: the number n changes", "GaN with 8 Zn on cation sites and 8 Zr on cation sites, in a cell of 48 formula units, as a film: the strain changes"], "method": "Plane-wave PAW DFT in our DFT code, with static nuclei, in a neutral periodic cell of 48 formula units, Ga32Zn8Zr8N48. Structures were searched with the learned potential PET-MAD, which also proposed the steps, and relaxed on r²SCAN+rVV10's forces at the k-point (¼, ¼, ¼). Values in r²SCAN, PBEsol and LDA are each relaxed again in that functional, on its own lattice, and HSE06's are single points on the r²SCAN+rVV10 structures. Energies, gaps and charges are taken on four k-points that include Γ, after a search for lower electronic states, which also tries spin in the main method, and in the others if the gap is narrow. A gap is between the last filled and the first empty level there, a defect's included. The smooth cutoff is centred at 570 eV, or 510 eV in HSE06. The film is a bulk cell with no surfaces, whose plane is held at this strain from the same composition's stress-free wurtzite phase (positive is tensile). Its height is free. The cations are in one fixed quasi-random arrangement. Coordinations are Hoppe's effective ones, with their weighted bond lengths. The dopants' and vacancies' sites aren't searched again in the reversed state, so it can differ in energy. Uniform reversal is a climbing elastic band on which the columns of atoms along c are held in step. The atoms are otherwise free. A barrier is its top over the starting state. That top wasn't tested for a second unstable direction, so a lower way may lie beside it. The polarisation is half the charge that a reversal moves along c, by Berry phases. Those phases, and the images' and the reversed state's energies, are at (¼, ¼, ¼). The steepest slope is the field along c at which the band's own path would run downhill throughout. Nothing is relaxed in a field, so it only estimates the intrinsic coercive field. Real films switch by nuclei and moving walls, at lower fields. The free path holds no atoms, and its barrier depends on the cell's size. It was searched with PET-MAD, on which its way between the saddles rests. The other methods have only the saddle that is highest in the main one.", "known_errors": ["The checks against measurements give mean differences, for r²SCAN+rVV10 unless another method is named. Our marks were set beforehand. A value's is in brackets, and changes between compositions or stresses have to be within 50% of their size, with 80% going the right way.", "The polarisation, against the remanent one of AlScN, AlBN, AlYN, AlGdN, GaScN and ZnMgO films: 7% off on 15 values (mark 10%); the changes are 37% off; 6 of 6 go the right way. This met our marks.", "The steepest slope of a uniform reversal's energy against its polarisation, in stress-free cells, against alloy films' coercive fields: 4.0 times as large on 9 values (mark 50%). This missed our marks. In clamped AlScN it's 6 times. Films switch by nuclei and moving walls.", "That slope's relative changes, against those of coercive fields: the changes are 39% off; 12 of 14 go the right way. This met our marks.", "Barriers have no measured values. Other dopants weren't checked, nor the effects of vacancies.", "VASP's r²SCAN+rVV10 differs by 1% on 6 barriers (of 228 meV per formula unit on average).", "In undoped crystals, on 24 barriers (of 409 meV per formula unit on average), the differences from the RPA are 3% for r²SCAN+rVV10, 4% for r²SCAN, 8% for PBEsol, 4% for LDA and 2% for HSE06.", "The free path is searched twice, the second time harder, and the lower sound one is kept. ", "Our DFT code warns that the Berry phases' mesh is coarse, but 2×2×4 k-points changed 7 polarisations by 0.2% at most.", "Another quasi-random arrangement of the dopants changed 12 uniform barriers by 4% on average, and 19 meV per formula unit at most."], "starting_state": {"r²SCAN+rVV10": {"a_A": 3.332, "c_A": 5.122, "c_over_a": 1.537, "mean_u": 0.3907, "least_and_most_buckling_of_a_column_A": [0.37, 0.64], "volume_per_cation_site_A3": 24.62, "by_element": {"Ga": {"coordination": 3.9, "bond_A": 1.968, "bader_charge_e": 1.65}, "Zn": {"coordination": 3.9, "bond_A": 2.055, "bader_charge_e": 1.1}, "Zr": {"coordination": 4.0, "bond_A": 2.082, "bader_charge_e": 2.31}, "N": {"coordination": 3.9, "bond_A": 1.999, "bader_charge_e": -1.67}}, "mean_stress_in_the_plane_GPa": 6.2}, "gap_eV": {"r²SCAN+rVV10": 1.69, "HSE06": 2.54}}, "uniform_reversal": {"by the layered hexagonal structure": {"motion": "Each buckled layer flattens, and buckles the other way.", "barrier_meV_per_formula_unit": {"r²SCAN+rVV10": 278.5, "r²SCAN": 281.8, "PBEsol": 260.6, "LDA": 271.8, "HSE06": 285.4}, "polarisation_uC_per_cm2": {"r²SCAN+rVV10": 111.6, "r²SCAN": 111.8, "PBEsol": 111.5, "LDA": 112.9}, "steepest_slope_as_a_field_there_and_back_MV_per_cm": {"r²SCAN+rVV10": [24.2, 24.0], "r²SCAN": [24.4, 24.2], "PBEsol": [22.7, 22.5], "LDA": [24.1, 23.9]}, "reversed_state's_energy_meV_per_formula_unit": {"r²SCAN+rVV10": -3.3, "r²SCAN": -3.1, "PBEsol": -3.3, "LDA": -3.7}, "r²SCAN+rVV10": {"anions'_mean_travel_against_the_cations_A": 1.122, "effective_charge_of_an_anion_over_that_travel_e": -3.06, "images": {"charge_switched_uC_per_cm2": [0.0, 7.7, 21.4, 39.5, 59.5, 83.2, 111.0, 138.2, 162.2, 183.0, 201.7, 215.5, 223.1], "energy_meV_per_formula_unit": [0.0, 11.6, 50.9, 115.1, 186.6, 250.5, 278.5, 251.8, 188.3, 114.7, 49.2, 9.1, -3.3], "largest_force_left_eV_per_A": 0.03}}, "top": {"r²SCAN+rVV10": {"a_A": 3.332, "c_A": 4.837, "c_over_a": 1.452, "mean_u": 0.5002, "least_and_most_buckling_of_a_column_A": [-0.02, 0.02], "volume_per_cation_site_A3": 23.25, "by_element": {"Ga": {"coordination": 3.3, "bond_A": 1.913, "bader_charge_e": 1.68}, "Zn": {"coordination": 3.2, "bond_A": 1.976, "bader_charge_e": 1.12}, "Zr": {"coordination": 4.2, "bond_A": 2.075, "bader_charge_e": 2.31}, "N": {"coordination": 3.4, "bond_A": 1.946, "bader_charge_e": -1.69}}, "mean_stress_in_the_plane_GPa": -7.2}, "gap_eV": {"r²SCAN+rVV10": 1.66, "HSE06": 2.51}}}}, "lowest_free_path_found": {"search": "PET-MAD relaxed 10 paths, towards 1 reversed state. The one that was kept, by its r²SCAN+rVV10 top, began as the route by the layered hexagonal structure, taken by single columns. It has 13 high summits in PET-MAD, of which r²SCAN+rVV10 refined 1.", "barrier_meV_per_formula_unit": {"r²SCAN+rVV10": 82.1, "r²SCAN": 78.5, "PBEsol": 76.2, "LDA": 80.4, "HSE06": 77.1}, "r²SCAN+rVV10": {"barrier_eV_per_cell": 3.94, "barrier_over_the_lowest_uniform_one": 0.29, "columns_at_the_top": {"under a fifth of the way": 9, "on their way": 2, "over four fifths of the way": 13}}, "top": {"r²SCAN+rVV10": {"a_A": 3.332, "c_A": 5.16, "c_over_a": 1.548, "mean_u": 0.5218, "least_and_most_buckling_of_a_column_A": [-0.66, 0.61], "volume_per_cation_site_A3": 24.8, "by_element": {"Ga": {"coordination": 3.9, "bond_A": 1.959, "bader_charge_e": 1.65}, "Zn": {"coordination": 3.8, "bond_A": 2.042, "bader_charge_e": 1.1}, "Zr": {"coordination": 4.0, "bond_A": 2.085, "bader_charge_e": 2.32}, "N": {"coordination": 3.9, "bond_A": 1.992, "bader_charge_e": -1.67}}, "mean_stress_in_the_plane_GPa": 4.4}, "gap_eV": {"r²SCAN+rVV10": 1.59, "HSE06": 2.44}}}, "changes": {"from": "GaN with Zn on 16.7% of the cation sites and Zr on 16.7% of the cation sites, as a (0001) film at 0% biaxial strain", "the barrier to uniform reversal by the layered hexagonal structure, in meV per formula unit": {"r²SCAN+rVV10": -84.5, "r²SCAN": -78.5, "PBEsol": -81.0, "LDA": -86.6, "HSE06": -80.5, "methods_agree_on_the_sign": "yes"}, "the barrier on the lowest free path found, in meV per formula unit": {"r²SCAN+rVV10": -6.0, "r²SCAN": -5.4, "PBEsol": -7.4, "LDA": -7.9, "HSE06": -5.6, "methods_agree_on_the_sign": "yes"}, "the polarisation that reverses by the layered hexagonal structure, in μC/cm²": {"r²SCAN+rVV10": -9.6, "r²SCAN": -9.2, "PBEsol": -9.8, "LDA": -10.3, "methods_agree_on_the_sign": "yes"}}, "r²SCAN+rVV10_structure_at_the_top_by_the_layered_hexagonal_structure": {"cell_A": [[9.996, 0.0, 0.0], [0.0, 11.542, 0.0], [0.0, 0.0, 9.674]], "fractional_positions": {"Ga": "0.9957 0.0109 0.9706; 0.1672 0.2459 0.9736; 0.0009 0.1635 0.2262; 0.9893 0.0035 0.4740; 0.1629 0.2458 0.4720; 0.0004 0.1691 0.7191; 0.1647 0.4116 0.7202; 0.0001 0.6751 0.2216; 0.1668 0.9288 0.2230; 0.9953 0.4984 0.4715; 0.9935 0.6664 0.7213; 0.1649 0.9308 0.7211; 0.3304 0.1650 0.2322; 0.4982 0.4043 0.2267; 0.5029 0.2429 0.4836; 0.3388 0.4986 0.9642; 0.5061 0.7496 0.9496; 0.4973 0.9260 0.2147; 0.5100 0.7564 0.4945; 0.5005 0.9205 0.7296; 0.8308 0.2439 0.9627; 0.6639 0.1576 0.2246; 0.6675 0.9946 0.4747; 0.8291 0.2446 0.4841; 0.6669 0.1602 0.7220; 0.8338 0.4142 0.7198; 0.6630 0.5005 0.9538; 0.8338 0.9233 0.2028; 0.6685 0.5005 0.4938; 0.8298 0.7559 0.4790; 0.6744 0.6692 0.7267; 0.8322 0.9204 0.7425", "Zn": "0.1666 0.4108 0.2250; 0.3346 0.0010 0.9653; 0.3388 0.0055 0.4802; 0.3296 0.1629 0.7127; 0.5019 0.4128 0.7228; 0.3382 0.6656 0.7210; 0.6632 0.9939 0.9717; 0.8293 0.7569 0.9647", "Zr": "0.0031 0.4973 0.9739; 0.1689 0.7608 0.9558; 0.1648 0.7588 0.4858; 0.4972 0.2455 0.9594; 0.3392 0.6657 0.2198; 0.3364 0.4918 0.4849; 0.8290 0.4084 0.2300; 0.6720 0.6704 0.2172", "N": "0.9993 0.0020 0.2195; 0.1607 0.2453 0.2277; 0.9946 0.1671 0.4776; 0.1518 0.4131 0.4834; 0.9964 0.0043 0.7252; 0.1619 0.2502 0.7180; 0.9982 0.1747 0.9678; 0.1801 0.4125 0.9607; 0.0009 0.5102 0.2096; 0.1624 0.7593 0.2211; 0.9914 0.6613 0.4758; 0.1563 0.9281 0.4738; 0.9965 0.4999 0.7349; 0.1619 0.7541 0.7200; 0.9972 0.6713 0.9675; 0.1567 0.9289 0.9701; 0.3324 0.0002 0.2271; 0.5027 0.2429 0.2144; 0.3340 0.1779 0.4557; 0.5150 0.4079 0.4684; 0.3334 0.9950 0.7182; 0.5045 0.2443 0.7318; 0.3239 0.1658 0.9907; 0.5012 0.4242 0.9803; 0.3378 0.4904 0.2370; 0.5049 0.7628 0.2213; 0.3454 0.6716 0.4564; 0.5041 0.9143 0.4782; 0.3291 0.4977 0.7089; 0.5091 0.7486 0.7238; 0.3434 0.6622 0.9877; 0.4978 0.9089 0.9658; 0.6665 0.9964 0.2371; 0.8310 0.2354 0.2268; 0.6665 0.1631 0.4748; 0.8323 0.4146 0.4659; 0.6690 0.9980 0.7093; 0.8310 0.2514 0.7197; 0.6745 0.1610 0.9722; 0.8224 0.4102 0.9837; 0.6558 0.4934 0.2257; 0.8443 0.7602 0.2348; 0.6680 0.6640 0.4640; 0.8341 0.9168 0.4726; 0.6750 0.5038 0.7220; 0.8346 0.7535 0.7105; 0.6668 0.6626 0.9811; 0.8387 0.9219 0.9722"}}, "run_times": ["one route's r²SCAN+rVV10 relaxations and elastic bands in our DFT code, with starts and steps from PET-MAD (96 atoms): 721 s on 8 vCPUs (AMD EPYC 9755).", "a search for paths with PET-MAD, and its r²SCAN+rVV10 saddles in our DFT code, 2 runs (96 atoms): 2,691 to 5,715 s each on 16 vCPUs (AMD EPYC 9755, Intel Xeon 6975P-C).", "r²SCAN+rVV10 single points in our DFT code, with a search for lower electronic states and Bader charges (96 atoms): 671 s on 8 vCPUs (AMD EPYC 9755).", "the phases, bands and saddle relaxed again in r²SCAN, in our DFT code, with steps from PET-MAD (96 atoms): 834 s on 8 vCPUs (AMD EPYC 9755).", "r²SCAN single points in our DFT code, with a search for lower electronic states (96 atoms): 317 s on 8 vCPUs (AMD EPYC 9755).", "the phases, bands and saddle relaxed again in PBEsol, in our DFT code, with steps from PET-MAD (96 atoms): 392 s on 8 vCPUs (AMD EPYC 9755).", "PBEsol single points in our DFT code, with a search for lower electronic states (96 atoms): 70 s on 8 vCPUs (AMD EPYC 9755).", "the phases, bands and saddle relaxed again in LDA, in our DFT code, with steps from PET-MAD (96 atoms): 443 s on 8 vCPUs (AMD EPYC 9755).", "LDA single points in our DFT code, with a search for lower electronic states (96 atoms): 91 s on 8 vCPUs (AMD EPYC 9755).", "HSE06 single points in our DFT code, with a search for lower electronic states (96 atoms): 35 s on one H100.", "r²SCAN+rVV10 single points in our DFT code, with a search for lower electronic states and Berry phases (96 atoms): 664 s on 8 vCPUs (AMD EPYC 9755).", "r²SCAN single points in our DFT code, with a search for lower electronic states and Berry phases (96 atoms): 585 s on 8 vCPUs (AMD EPYC 9755).", "PBEsol single points in our DFT code, with a search for lower electronic states and Berry phases (96 atoms): 164 s on 8 vCPUs (AMD EPYC 9755).", "LDA single points in our DFT code, with a search for lower electronic states and Berry phases (96 atoms): 166 s on 8 vCPUs (AMD EPYC 9755)."]}